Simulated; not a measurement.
{"formula": "HfCoPdAl", "space_group": "F-43m", "property": "plasma frequency and Fermi velocity", "method": {"name": "r²SCAN", "program": "The DFT code and BoltzTraP2 26.3.1", "known_error": "In our tests on 28 metals, its plasma frequencies missed the measured ones by 13% in the median and were mostly too high, most of all in the magnets Fe and FeSn, at 1.7 and 2.6 times the measured."}, "notes": ["BoltzTraP2 interpolated the bands from 210 irreducible k-points. The sums over the Fermi surface are at 300 K, without spin–orbit coupling, averaged over magnetic domains. The plasma frequency is Drude's, unscreened. All electrons are taken to have one mean free path λ, which isn't calculated. Correlations that make electrons heavier are left out.", "These are the figures of the magnetic order that is given, and can change much with that order.", "The remaining notes are on the crystal's structure and ground state.", "r²SCAN puts the magnetic metals Cr, Fe and Co too low in energy beside many of their compounds, so one that has been made can seem unstable, most of all where that element is among its competing phases.", "r²SCAN can give a metal moments that are too large, or that the real one lacks, and can choose the wrong order."], "caution": "The crystal's structure or ground state is in some doubt; see the notes after the results.", "structure": {"cell": {"a": 6.246}, "sites": [["Hf", "4a", 0, 0, 0], ["Co", "4c", 0.25, 0.25, 0.25], ["Pd", "4d", 0.75, 0.75, 0.75], ["Al", "4b", 0.5, 0.5, 0.5]], "relaxed_in": "r²SCAN", "starting_structure": "a calculated one from the Open Quantum Materials Database"}, "values": {"plasma_frequency_eV": 2.87, "rms_fermi_velocity_1e5_m_per_s": 3.69, "resistivity_times_mean_free_path_1e-16_ohm_m2": 24.4}, "ground_state": {"method": "r²SCAN", "program": "dft", "energy_above_hull_meV_per_atom": 33, "magnetic_order": "antiferromagnetic"}, "notes_on_the_results": {"notes": ["On their own k-mesh, these sums have 0.35 states per eV and atom at the Fermi level.", "The remaining notes are on the crystal's structure and ground state.", "In its magnetic order, a distortion strains the crystal by up to 1.7%, which is averaged out in the structure that is given."]}, "run_times": {"this_property": ["r²SCAN single point with band energies, 5 runs (16 atoms, 864 k-points, spin-polarised): from 50 s (bands at 38 k-points) to 2.5 min (bands at 320 k-points) on 16 vCPUs (AMD EPYC), summing to 8.7 min.", "BoltzTraP2, band interpolation and Boltzmann transport, 3 runs (16 atoms, 12 bands): from 4 s (38 irreducible k-points) to 6 s (210 irreducible k-points) on 4 vCPUs (Intel Xeon), summing to 14 s.", "Together these used 2.3 vCPU-hours."]}}